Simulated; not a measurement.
{"formula": "Rb2Pt(IO3)6", "space_group": "R-3", "property": "lattice thermal conductivity", "of": {"temperature_K": 600}, "method": {"name": "the phonons' Boltzmann equation with three-phonon, four-phonon and isotope scattering, and wave-like tunnelling between branches, on forces from r²SCAN", "program": "The DFT code, phono3py 4.13 and FourPhonon 1.3, with our own scripts for the force constants", "known_error": "In our test of r²SCAN near 300 K on 7 crystals with such strongly damped phonons, it was typically a factor of 1.4 from the measured value, and mostly too low."}, "notes": ["The crystal is taken as perfectly ordered, and any mixing of its elements on one kind of site, as in a solid solution, would usually lower the conductivity, and greatly if their masses differ widely.", "The conductivity is a mean over directions, for the perfect lattice as it is at 0 K, whether or not that survives to this temperature.", "The force constants were fitted to the forces in 52 randomly displaced supercells, with Born charges found by perturbation theory with r²SCAN.", "The strongest bonds set the cubic forces' share, which says little of a loosely held atom.", "The carriers' medians are weighted by the heat that each mode carries, and that of the free path needn't be the product of the other two. These medians follow whichever modes still carry the heat, so more scattering can raise them.", "Branches are counted from the lowest at each wavevector.", "The phonons' mesh has 375 wavevectors, and a listed mode's share of the heat is that of all its equivalent wavevectors together. The modes nearest Γ also stand for the longer waves that the mesh misses, so their shares, and those of the lowest frequencies, depend on the mesh. The four-phonon rates are sampled at random, so the lifetime and share of a mode that is scattered mostly that way can be far off.", "Tunnelling between branches is in the conductivity, and is left out of the shares of the heat and of the medians.", "An element's sites are numbered in the order in which the structure lists them.", "Wavevectors q are in the reciprocal axes of the conventional cell.", "The values leave out spin–orbit coupling.", "The remaining notes are on the crystal's structure and ground state.", "In our tests on compounds of Rh, Ir, Pd, Pt or Au with oxygen or a halogen, the gap in r²SCAN was typically 30 to 50% narrower than HSE06's, which may itself be too wide.", "With spin–orbit coupling a gap in r²SCAN is usually too narrow, so it needn't be nearer the real one than the gap without."], "caution": "Some of these results are doubtful; see the notes after them.", "values": {"conductivity_W_per_m_K": 0.92, "conductivity_by_axis_W_per_m_K": {"a": 0.94, "b": 0.94, "c": 0.88}, "isotopically_pure_conductivity_W_per_m_K": 0.92, "conductivity_in_100_nm_grains_W_per_m_K": 0.86, "conductivity_by_axis_within_one_100_nm_grain_W_per_m_K": {"a": 0.88, "b": 0.88, "c": 0.83}, "frequency_below_which_heat_is_carried_in_100_nm_grains_cm-1": {"50%": 37, "90%": 182}, "percent_of_heat_by_the_lowest_three_branches_in_100_nm_grains": 66, "lattice_thermal_diffusivity_mm2_per_s": 0.39, "isochoric_heat_capacity_MJ_per_m3_K": 2.39, "heat_carriers": {"median_free_path_nm": 7.0, "median_speed_km_per_s": 1.8, "median_lifetime_ps": 3.6, "percent_of_heat_capacity_that_carries_half_the_heat": 0.64}, "frequency_below_which_heat_is_carried_cm-1": {"50%": 34, "90%": 159}, "percent_of_heat_by_frequency_cm-1": {"0 to 50": 69, "50 to 100": 15, "100 to 150": 6, "150 to 200": 2, "200 to 250": 1, "250 to 300": 1, "300 to 350": 2, "over 350": 4}, "percent_of_heat_by_branch": {"1": 23, "2": 27, "3": 20, "4": 1, "5": 2, "6": 2, "7 to 81": 25}, "modes_that_carry_the_most_heat": [{"branch": 3, "at": "q = (1/5, 0, 0)", "equivalent_wavevectors": 6, "frequency_cm-1": 22, "speed_km_per_s": 3.2, "lifetime_ps": 10, "percent_of_heat": 6.5}, {"branch": 2, "at": "q = (1/5, 0, 0)", "equivalent_wavevectors": 6, "frequency_cm-1": 15, "speed_km_per_s": 2.1, "lifetime_ps": 19, "percent_of_heat": 5.3}, {"branch": 1, "at": "q = (1/5, 0, 0)", "equivalent_wavevectors": 6, "frequency_cm-1": 12, "speed_km_per_s": 1.9, "lifetime_ps": 15, "percent_of_heat": 3.1}, {"branch": 2, "at": "q = (0, 1/5, 1/5)", "equivalent_wavevectors": 6, "frequency_cm-1": 19, "speed_km_per_s": 2.0, "lifetime_ps": 13, "percent_of_heat": 2.8}, {"branch": 3, "at": "q = (1/5, 0, 1/5)", "equivalent_wavevectors": 6, "frequency_cm-1": 27, "speed_km_per_s": 2.9, "lifetime_ps": 5.8, "percent_of_heat": 2.4}, {"branch": 1, "at": "q = (1/5, 0, 1/5)", "equivalent_wavevectors": 6, "frequency_cm-1": 18, "speed_km_per_s": 2.1, "lifetime_ps": 11, "percent_of_heat": 2.3}, {"branch": 3, "at": "q = (0, 1/5, 1/5)", "equivalent_wavevectors": 6, "frequency_cm-1": 28, "speed_km_per_s": 3.0, "lifetime_ps": 5.3, "percent_of_heat": 2.3}, {"branch": 2, "at": "q = (1/5, 0, 1/5)", "equivalent_wavevectors": 6, "frequency_cm-1": 19, "speed_km_per_s": 2.1, "lifetime_ps": 9.6, "percent_of_heat": 2.0}], "heat_capacity_weighted_anharmonic_linewidth_percent_of_frequency": 6.2, "cubic_forces_at_classical_thermal_displacements_percent_of_harmonic": 23, "four_phonon_percent_of_heat_carrying_phonons_scattering": 17, "tunnelling_percent_of_conductivity": 48}, "structure": {"cell": {"a": 11.43, "c": 11.498}, "sites": [["Rb", "6c", 0, 0, 0.3326], ["Pt", "3a", 0, 0, 0], ["I", "18f", 0.0226, 0.4125, 0.7744], ["O", "18f", 0.0467, 0.5711, 0.3617], ["O", "18f", 0.0624, 0.5361, 0.1234], ["O", "18f", 0.0757, 0.9162, 0.1072]], "relaxed_in": "r²SCAN", "starting_structure": "a calculated one from the Materials Cloud three-dimensional crystals database, as copied in the data set Massive Atomic Diversity"}, "ground_state": {"method": "r²SCAN", "program": "dft", "energy_above_hull_meV_per_atom": 0, "magnetic_order": "none"}, "notes_on_the_results": {"notes": ["The conductivity would be 14% higher without four-phonon scattering, and unchanged in the relaxation-time approximation.", "Our own correction for the longest sound waves, which phono3py's mesh samples poorly, gives 7% of the conductivity.", "The grains' walls are taken to scatter every phonon. The conductivity in grains includes 0.44 W/(m K) of tunnelling, which was calculated again with the walls' scattering added to the modes' widths. The values by axis within one grain include tunnelling.", "Tunnelling isn't calculated again for the mean values without four-phonon scattering and with one isotope of each element, but is held at 0.44 W/(m K).", "By the fitted force constants, the lowest optical mode at Γ is 51 cm⁻¹, moving the atoms mostly perpendicular to c, with 70% of its kinetic energy on I and 30% on O (18% on O3); and the lowest mode of the waves that double the cell, at q = (1/2, 0, 1/2), is 37 cm⁻¹, moving the atoms mostly perpendicular to c, with 49% of its kinetic energy on I, 20% on O, 19% on Pt and 12% on Rb. Under 40 cm⁻¹ the fit can be off by tens of cm⁻¹, and can hide a weak instability. A mode can be low because its atoms are heavy, so these shares needn't show which atom is held most loosely.", "At 600 K its phonons are strongly damped. Heat then also shifts their frequencies, which is left out, and can change the value by a third or more.", "A separate calculation of its harmonic spectrum, by frozen waves, found no imaginary mode at its own wavevectors."]}, "run_times": {"this_property": ["Drawing of randomly displaced supercells: 2 s on 4 vCPUs (AMD EPYC).", "r²SCAN single point, 56 runs: from 12 s (81 atoms, 4 k-points) to 96 s (135 atoms, 2×2×2 k-mesh) on 16 vCPUs (AMD EPYC), summing to 24 min.", "r²SCAN DFPT permittivity and Born charges with their ground state (27 atoms, 54 k-points, further k-points of its own for the field's response): 17 s on 16 vCPUs (AMD EPYC).", "phono3py and FourPhonon, phonon Boltzmann transport with three-phonon scattering and randomly sampled four-phonon processes, after a fit of force constants to given forces (27 atoms, 375 three-phonon q-points): 6.7 min on 16 vCPUs (AMD EPYC).", "Together these used 8.3 vCPU-hours."]}}